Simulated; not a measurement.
{"formula": "KLuGeS3", "space_group": "P2_1/m", "property": "Bader charges", "method": {"name": "r²SCAN+rVV10, with Bader's analysis of the density", "program": "our DFT code", "known_error": "In our tests on over 100 crystals, our DFT code's and VASP's mean charges of an element differed by 0.01 e in the median, and by about 0.3 e at most, in perchlorates, where our DFT code's match a calculation with all the electrons."}, "notes": ["Sites are numbered by element in the order of the structure's list, and are given only where an element's atoms differ by 0.05 e or more.", "A Bader charge is not an oxidation state: in a salt it's usually smaller, and in an alloy it also counts how the atoms share the space.", "Our own script averages the atoms' charges, and gives any maximum of the density on a bond between two like atoms of a non-metal or metalloid to those atoms.", "The remaining notes are on the crystal's structure and ground state.", "The gap in r²SCAN+rVV10 is typically 20 to 30% too narrow, by our tests."], "structure": {"cell": {"a": 8.083, "b": 3.811, "c": 10.443, "beta": 108.72}, "sites": [["K", "2e", 0.2307, 0.25, 0.2738], ["Lu", "2e", 0.6353, 0.25, 0.1538], ["Ge", "2e", 0.135, 0.25, 0.5595], ["S", "2e", 0.1142, 0.25, 0.7753], ["S", "2e", 0.6045, 0.25, 0.8951], ["S", "2e", 0.6611, 0.25, 0.4185]], "relaxed_in": "r²SCAN+rVV10", "starting_structure": "a calculated one from the Open Quantum Materials Database"}, "values": {"mean_charges_e": {"K": 0.83, "Lu": 1.97, "Ge": 0.74, "S": -1.18}, "charges_of_unlike_sites_e": {"S1": -1.16, "S2": -1.36, "S3": -1.02}, "mean_basin_volumes_Å3": {"K": 21.3, "Lu": 13.5, "Ge": 17.5, "S": 31.8}}, "ground_state": {"method": "r²SCAN+rVV10", "program": "our DFT code", "energy_above_hull_meV_per_atom": 35, "magnetic_order": "none"}, "notes_on_the_results": {"notes": ["The basins leave out 3% of the cell, where the density is under 0.001 electrons per bohr³."]}, "run_times": {"this_property": ["Our DFT code, r²SCAN+rVV10 single point with Bader charges (12 atoms, 120 k-points): 12 s on 16 vCPUs (Intel Xeon)."]}}